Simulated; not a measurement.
{"series": "CH2CCHCH* + O* → CH2CCHC* + OH*, on the clean faces of conductors", "what_changes": "the face", "about": "These values are gathered from the members' own records, and the series may have further members that aren't given here. A pair of members is compared in the methods that have both. The methods disagree on it if two put it in opposite orders, each by more than any stated margin, and it's otherwise too close to tell if one is within that margin. Signs are counted likewise. A percentage is null where the mean size is within the margin. Agreement between methods doesn't show that they're right.", "quantities": [{"quantity": "the reaction's energy, in eV", "methods_and_checks": ["Plane-wave PAW DFT. rev-vdW-DF2 made the structures and vibrations, from starts that learned potentials proposed, and r²SCAN+rVV10, optB88-vdW and RPBE are single points on those structures. optB88-vdW is close kin to rev-vdW-DF2, so their agreement shows little, and RPBE has no dispersion, so it binds large fragments too weakly. A star marks what is adsorbed. Each fragment is alone in its cell on a clean face, where a film that grows is crowded and rough. Energies are electronic, with no zero-point energy unless they say so. Against 9 binding energies of H, O and small molecules on Ru, Rh and Ir, derived from measurements, the mean absolute error was 0.33 eV (29% of the mean size) in rev-vdW-DF2, 0.49 (43%) in r²SCAN+rVV10, 0.33 (29%) in optB88-vdW and 0.29 (25%) in RPBE. In rev-vdW-DF2, all of them were too strong. RPBE's error is mostly that of NH₃ and two alkanes, which it binds too weakly or not at all. In rev-vdW-DF2, 7 differences between them of over 0.2 eV (0.61 on average) were 25% off, and 100% had the right sign. So rev-vdW-DF2 missed our pass mark (0.2 eV and 25%, with differences under 50% off and 85% right in sign). Trends between faces are barely tested. No measured case had a halogen, a precursor or a large ligand, or was on Mo or a compound."], "members": [{"member": "Ir(111)", "rev-vdW-DF2": 0.25, "r²SCAN+rVV10": 0.25, "optB88-vdW": 0.29, "RPBE": 0.24}, {"member": "Rh(111)", "rev-vdW-DF2": 0.25, "r²SCAN+rVV10": 0.2, "optB88-vdW": 0.29, "RPBE": 0.31}], "agreement": {"margin": 0.05, "all methods but RPBE": {"on_each_member's_sign": {"agree": 2, "disagree": 0}, "on_each_pair's_order": {"agree": 0, "disagree": 0, "too_close_to_tell": 1}}, "all methods": {"on_each_member's_sign": {"agree": 2, "disagree": 0}, "on_each_pair's_order": {"agree": 0, "disagree": 0, "too_close_to_tell": 1}}, "r²SCAN+rVV10 against rev-vdW-DF2": {"on_each_member's_sign": {"agree": 2, "disagree": 0}, "on_each_pair's_order": {"agree": 0, "disagree": 0, "too_close_to_tell": 1}, "mean_difference": -0.025, "mean_absolute_difference_as_percent_of_the_mean_size": 10.0, "mean_absolute_difference_in_changes_between_members_as_percent_of_their_mean_size": null}, "optB88-vdW against rev-vdW-DF2": {"on_each_member's_sign": {"agree": 2, "disagree": 0}, "on_each_pair's_order": {"agree": 0, "disagree": 0, "too_close_to_tell": 1}, "mean_difference": 0.04, "mean_absolute_difference_as_percent_of_the_mean_size": 16.0, "mean_absolute_difference_in_changes_between_members_as_percent_of_their_mean_size": null}, "RPBE against rev-vdW-DF2": {"on_each_member's_sign": {"agree": 2, "disagree": 0}, "on_each_pair's_order": {"agree": 0, "disagree": 0, "too_close_to_tell": 1}, "mean_difference": 0.025, "mean_absolute_difference_as_percent_of_the_mean_size": 14.0, "mean_absolute_difference_in_changes_between_members_as_percent_of_their_mean_size": null}}}, {"quantity": "the barrier, as the rise from the reactants to the highest of them, the top and the products, in eV", "methods_and_checks": ["Plane-wave PAW DFT. rev-vdW-DF2 made the structures and vibrations, from starts that learned potentials proposed, and r²SCAN+rVV10, optB88-vdW and RPBE are single points on those structures. optB88-vdW is close kin to rev-vdW-DF2, so their agreement shows little, and RPBE has no dispersion, so it binds large fragments too weakly. A star marks what is adsorbed. Each fragment is alone in its cell on a clean face, where a film that grows is crowded and rough. Energies are electronic, with no zero-point energy unless they say so. Against 15 barriers of small molecules on Ru, Rh, Ir and NiAl, derived from measurements (three are those of functionals that match molecular beams, one of them RPBE), the mean absolute error was 0.41 eV (46% of the mean size) in rev-vdW-DF2, 0.50 (55%) in r²SCAN+rVV10, 0.35 (39%) in optB88-vdW and 0.16 (18%) in RPBE. On average rev-vdW-DF2 put the 7 from the gas 0.56 eV (77%) too low, the 5 splittings on the surface 0.29 eV (31%) too low and the 3 recombinations 0.28 eV (22%) too high. In rev-vdW-DF2, 29 differences between them of over 0.2 eV (0.87 on average) were 58% off, and 86% had the right sign. So rev-vdW-DF2 missed our pass mark (0.2 eV and 25%, with differences under 50% off and 85% right in sign). RPBE met it. Trends between faces are barely tested. No measured case had a halogen, a precursor or a large ligand, or was on Mo or a silicide."], "members": [{"member": "Ir(111)", "rev-vdW-DF2": 1.35, "r²SCAN+rVV10": 1.45, "optB88-vdW": 1.41, "RPBE": 1.38}, {"member": "Rh(111)", "rev-vdW-DF2": 1.33, "r²SCAN+rVV10": 1.41, "optB88-vdW": 1.39, "RPBE": 1.37}], "agreement": {"margin": 0.05, "all methods but RPBE": {"on_each_member's_sign": {"agree": 2, "disagree": 0}, "on_each_pair's_order": {"agree": 0, "disagree": 0, "too_close_to_tell": 1}}, "all methods": {"on_each_member's_sign": {"agree": 2, "disagree": 0}, "on_each_pair's_order": {"agree": 0, "disagree": 0, "too_close_to_tell": 1}}, "r²SCAN+rVV10 against rev-vdW-DF2": {"on_each_member's_sign": {"agree": 2, "disagree": 0}, "on_each_pair's_order": {"agree": 0, "disagree": 0, "too_close_to_tell": 1}, "mean_difference": 0.09, "mean_absolute_difference_as_percent_of_the_mean_size": 6.7, "mean_absolute_difference_in_changes_between_members_as_percent_of_their_mean_size": null}, "optB88-vdW against rev-vdW-DF2": {"on_each_member's_sign": {"agree": 2, "disagree": 0}, "on_each_pair's_order": {"agree": 0, "disagree": 0, "too_close_to_tell": 1}, "mean_difference": 0.06, "mean_absolute_difference_as_percent_of_the_mean_size": 4.5, "mean_absolute_difference_in_changes_between_members_as_percent_of_their_mean_size": null}, "RPBE against rev-vdW-DF2": {"on_each_member's_sign": {"agree": 2, "disagree": 0}, "on_each_pair's_order": {"agree": 0, "disagree": 0, "too_close_to_tell": 1}, "mean_difference": 0.035, "mean_absolute_difference_as_percent_of_the_mean_size": 2.6, "mean_absolute_difference_in_changes_between_members_as_percent_of_their_mean_size": null}}}]}